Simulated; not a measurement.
{"formula": "TlAuBr2Cl2", "space_group": "C2/c", "property": "relaxed structure and formation energy", "method": {"name": "r²SCAN+rVV10", "program": "our DFT code"}, "notes": ["A learned potential took the relaxation's first steps, and DFT finished it. No distortion of lower symmetry was looked for, except any that an order of spins or orbitals brings, so the crystal may be unstable against one.", "The values with spin–orbit coupling rest on a further run, with no atom moved. All the others leave it out. In our tests on six compounds, our DFT code and VASP differed by 0.01 eV per atom on average in the coupling's effect on the formation energy.", "The hull is built from a list of measured and predicted phases of these elements, in the same method. Most of those were relaxed by a learned potential and then loosely by DFT, which in a few left the potential's cell as it was.", "In our tests the cohesive energies of 22 transition metals missed by 0.4 eV per atom on average, and a compound carries its elements' errors in proportion.", "Without spin–orbit coupling, which lowers free atoms of Tl, Pb, Bi and Po, the cohesive energy is too high.", "The formation energy is relative to hcp Tl, fcc Au, solid Br₂ and Cl₂ molecules.", "Our list of phases has no other structure of this formula, so none was compared.", "In our tests on compounds of Rh, Ir, Pd, Pt or Au with oxygen or a halogen, the gap in r²SCAN+rVV10 was typically 30 to 50% narrower than HSE06's, which may itself be too wide."], "structure": {"cell": {"a": 12.261, "b": 5.815, "c": 9.849, "beta": 102.13}, "sites": [["Tl", "4e", 0, 0.2214, 0.25], ["Au", "4c", 0.25, 0.25, 0], ["Br", "8f", 0.2309, 0.0746, 0.6531], ["Cl", "8f", 0.059, 0.2653, 0.931]], "relaxed_in": "r²SCAN+rVV10", "before_relaxation": {"source": "a calculated one, made by putting other elements into a structure from the Materials Project or the Crystallography Open Database and relaxing it with the learned potential PET-OMat", "space_group": "C2/c", "cell": {"a": 12.559, "b": 6.044, "c": 10.625, "beta": 102.08}, "sites": [["Tl", "4e", 0, 0.2115, 0.25], ["Au", "4c", 0.25, 0.25, 0], ["Br", "8f", 0.2359, 0.0508, 0.6535], ["Cl", "8f", 0.0624, 0.2549, 0.9352]]}}, "values": {"formation_energy_eV_per_atom": -0.647, "energy_above_hull_meV_per_atom": 0, "cohesive_energy_eV_per_atom": 2.61, "band_gap_eV": 1.64, "gap_is_direct": false, "least_direct_gap_eV": 1.68, "density_g_per_cm3": 6.11, "volume_Å3_per_atom": 28.61, "magnetic_order": "none", "formation_energy_with_spin_orbit_eV_per_atom": -0.621, "band_gap_with_spin_orbit_eV": 1.57, "least_direct_gap_with_spin_orbit_eV": 1.65, "dimensions_of_bonding": 3, "is_polar": false, "nearest_neighbours_Å": {"Au–Cl": 2.3, "Au–Br": 2.46, "Tl–Cl": 3.34}, "neighbours": {"Tl": "6 Cl (2 at 3.34, 2 at 3.38 and 2 at 3.47 Å) and 2 Br at 3.45 Å [2 more Br at 3.61 Å]", "Au": "2 Cl at 2.30 Å and 2 Br at 2.46 Å [AuCl₂Br₂ square]", "Br": "1 Au at 2.46 Å and 1 Tl at 3.45 Å (Au–Br–Tl 103°)", "Cl": "1 Au at 2.30 Å and 3 Tl (1 at 3.34, 1 at 3.38 and 1 at 3.47 Å)"}, "lowest_mixture_of_other_formulas": [{"formula": "TlAuBr4", "space_group": "C2/c", "share_of_atoms": 0.5, "formation_energy_eV_per_atom": -0.481, "structure_is_by_analogy": true}, {"formula": "TlAuCl4", "space_group": "C2/c", "share_of_atoms": 0.5, "formation_energy_eV_per_atom": -0.794, "structure_is_from": "the Materials Project"}], "energy_above_that_mixture_meV_per_atom": -9}, "notes_on_the_results": {"notes": ["Through its 2 Br and 6 Cl, Tl shares edges with 6 Tl and 2 Au, and corners with 4 Au. Through its 2 Br and 2 Cl, Au shares edges with 2 Tl, and corners with 4 Tl.", "The relaxed crystal is itself among the listed phases, one from our own calculations.", "No moments survive from a start with parallel spins.", "The band gap is indirect, from a point near k = (0.83, 0.37, −0.5) to a point near k = (0.83, 0.1, −0.39). At their nearest, the two edges' k-points lie 0.30 Å⁻¹ apart. The least direct gap lies at the zone-boundary point k = (1, 0, 0). Here k is in the reciprocal axes of the conventional cell."], "on_the_method": {"known_error": "On compounds with a large volume per atom in our tests, it missed measured formation enthalpies by 0.06 eV per atom and volumes by 1.7% on average. Its competing phases and elements may have used any of our builds. Put on one zero, their energies agreed within 0.13 meV per atom in nine of ten, but about one magnetic run in fifty ended in another state."}}, "run_times": {"relaxation_and_ground_state": ["Our DFT code, r²SCAN+rVV10 single point, 2 runs (12 atoms): 7 s (24 k-points) and 32 s (30 k-points, spin-polarised) on 4 vCPUs.", "Our DFT code, r²SCAN+rVV10 relaxation, 2 runs (12 atoms): 7 s (30 k-points, 8 steps) and 9 s (120 k-points, 2 steps) on 16 vCPUs (AMD EPYC).", "Our DFT code, r²SCAN+rVV10 single point with band energies, 2 runs (12 atoms, 30 k-points): 8 s (bands at 74 k-points) and 8 s (bands at 50 k-points) on 16 vCPUs (AMD EPYC).", "Our DFT code, r²SCAN+rVV10+SOC single point with band energies (12 atoms, 24 k-points, bands at 14 k-points): 11 s on 16 vCPUs (AMD EPYC).", "Together these used 14 vCPU-minutes."]}}